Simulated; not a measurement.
{"material": "amorphous Zn₁₉Te₈₁ oxide", "nominal_atomic_percent": {"O": 64.41, "Te": 28.83, "Zn": 6.76}, "how_its_cells_were_made": "The learned potential PET-MAD-S 1.6 cooled 6 melts of about 101 atoms (starting temperature 2500 to 3000 K) at 55 to 67 K/ps, with its pressure corrected to DFT's, to 45% of their starting temperature, and then to 300 K in a few ps. VASP, in r²SCAN+rVV10 without spin, then relaxed each glass's atoms and volume at 0 K. Springs kept the hot anions from pairing. So fast a quench leaves more disorder than a real glass has, and the composition may really crystallise or unmix.", "cell": "Number 1 of 6. One cell's values scatter about the glass's.", "atoms_in_the_cell": {"O": 65, "Te": 29, "Zn": 7}, "structure": {"method": "A learned potential's quench, last relaxed in r²SCAN+rVV10 by our DFT code.", "cubic_cell_side_angstrom": 11.456, "positions_angstrom": {"O": [[5.81, 6.04, 6.51], [3.57, 1.42, 3.45], [9.19, 0.79, 5.08], [9.98, 7.68, 8.03], [0.84, 3.61, 7.4], [6.8, 7.47, 1.61], [3.04, 6.21, 7.55], [1.55, 5.2, 0.42], [9.74, 0.11, 0.83], [7.41, 4.6, 8.72], [10.83, 3.09, 4.95], [3.82, 1.13, 8.66], [3.07, 3.66, 2.23], [0.59, 9.37, 2.24], [2.63, 10.19, 4.13], [5.09, 9.52, 4.99], [3.21, 10.11, 10.55], [4.54, 5.78, 1.36], [8.57, 2.65, 9.89], [1.04, 7.9, 10.98], [4.39, 9.12, 8.23], [11.06, 10.38, 6.92], [0.79, 1.79, 0.32], [2.41, 2.94, 5.08], [11.33, 5.77, 6.59], [0.97, 4.38, 3.44], [5.88, 1.29, 10.42], [10.25, 10.18, 9.44], [9.7, 2.88, 0.64], [9.17, 3.0, 7.11], [9.85, 8.37, 0.86], [1.08, 0.33, 8.94], [5.58, 1.74, 1.76], [2.87, 7.2, 3.04], [9.08, 5.24, 1.61], [2.83, 5.49, 5.1], [4.25, 0.56, 6.01], [6.11, 10.62, 0.73], [0.82, 5.86, 9.32], [2.72, 11.08, 1.57], [2.97, 4.23, 9.61], [1.05, 7.74, 5.05], [6.87, 10.44, 6.8], [3.3, 2.09, 11.04], [5.37, 6.86, 3.93], [6.82, 3.86, 5.53], [7.47, 9.68, 9.44], [6.93, 3.78, 0.52], [7.73, 0.48, 2.67], [5.11, 5.73, 9.29], [9.69, 5.69, 4.15], [0.86, 10.43, 11.31], [9.62, 10.02, 3.24], [11.4, 3.41, 10.01], [8.29, 3.14, 3.28], [8.62, 0.61, 8.28], [4.28, 3.15, 7.06], [7.54, 6.72, 10.5], [2.08, 10.11, 6.68], [8.5, 5.97, 6.54], [0.21, 6.7, 1.87], [7.56, 8.05, 5.42], [5.45, 8.42, 10.74], [0.71, 0.68, 5.02], [5.65, 3.98, 3.16]], "Te": [[3.13, 6.1, 9.37], [11.1, 4.65, 8.35], [10.05, 7.15, 6.28], [6.93, 9.81, 5.03], [10.62, 1.76, 10.8], [10.58, 8.21, 2.6], [8.58, 4.38, 11.4], [2.03, 9.31, 0.78], [4.91, 7.42, 2.23], [4.95, 10.06, 9.74], [4.94, 3.71, 1.4], [10.52, 1.65, 6.11], [0.87, 10.24, 5.21], [4.58, 2.54, 9.69], [6.75, 6.32, 8.57], [1.86, 2.56, 3.32], [0.1, 6.33, 11.35], [9.61, 0.4, 2.79], [3.9, 11.1, 3.06], [6.9, 0.84, 0.65], [6.7, 2.64, 4.14], [7.76, 2.46, 8.22], [8.64, 10.16, 8.07], [3.05, 1.74, 6.8], [7.29, 8.39, 11.43], [0.62, 10.04, 8.53], [7.12, 6.01, 5.11], [10.0, 4.22, 3.11], [2.86, 7.36, 4.99]], "Zn": [[2.13, 0.51, 10.69], [1.76, 3.44, 11.02], [1.05, 4.49, 5.53], [10.4, 9.98, 11.39], [2.03, 5.58, 2.34], [4.12, 10.16, 6.6], [4.12, 4.93, 6.48]]}}, "density": {"method": "The volume that VASP's r²SCAN+rVV10 gave after the learned potential's quench.", "known_error": "It was 4% from the measured density (root mean square) in 45 oxide glasses and dense films.", "g_per_cm3": 5.74}, "thermal_conductivity": {"method": "Calculated by the harmonic theory of Allen and Feldman, in r²SCAN+rVV10 without spin, by our plane-wave PAW DFT code. That relaxed the cell's atoms again at its volume, to 0.003 eV/Å, and found its force constants by perturbation theory, at 500 eV and Γ. They were interpolated to 4×4×4 wavevectors, with the long-ranged forces of the Born charges. A mode's diffusivity sums its couplings to the others by the heat flux, and we gave that sum's delta function a Gaussian's standard deviation of 0.87 meV, which is four spacings of the lower half of the modes. The modes have Bose–Einstein statistics, and the structure is frozen at every temperature. Anharmonicity, the long free paths of sound waves, any electrons' heat and a film's interfaces are left out.", "known_error": "It usually reads low, and it failed its check on films. For about 55 bulk oxide glasses at room temperature, it gave a median 0.8 of the measured value, and 0.65 to 1.1 for eight in ten. About a quarter of those were measured as diffusivities, which we multiplied by our own heat capacities. For 19 oxide and nitride films the median was 0.8 too, but that range was 0.5 to 1.6, and it predicted the changes between one laboratory's films no better than assuming none. In–Zn and In–Ga–Zn oxides read 0.45 to 0.75, and no oxide of Hf or Zr could be checked. Other temperatures are nearly unchecked, and the cold values can be much lower still, as Si₃N₄'s was at 100 K.", "at_300_k_w_per_m_k": 0.554, "along_x_y_and_z_at_300_k_w_per_m_k": [0.534, 0.547, 0.58], "by_temperature_w_per_m_k": {"100 K": 0.328, "150 K": 0.418, "200 K": 0.479, "250 K": 0.523, "300 K": 0.554, "400 K": 0.593, "500 K": 0.615, "600 K": 0.628}}, "dielectric_response": {"method": "Perturbation theory in r²SCAN+rVV10 by our DFT code, on a shifted 2×2×2 mesh, with the ions' part from the harmonic modes at Γ. One soft mode can dominate that part in a cell.", "known_error": "These weren't themselves checked against measurements. In 356 oxide cells both constants were a median 2% above those of a method in VASP, whose static constant erred by about 25% against measured oxides. That one was 1.6 to 1.8 times too high for five of nine films with much La or Zr, and only 0.4 to 0.6 of the four highest measured constants, those of Nb₂O₅, SrTa₂O₆, LaLuO₃ and a bismuth borate.", "electronic_dielectric_constant": 4.67, "static_dielectric_constant": 22.2, "mean_born_charges_e": {"O": -2.23, "Te": 4.43, "Zn": 2.36}}, "run_times": ["r²SCAN+rVV10 relaxation, perturbation theory with a field and Allen–Feldman sums in our DFT code (101 atoms): 536 s on 16 vCPUs (AMD EPYC)."]}